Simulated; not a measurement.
{"film": "amorphous In–W oxide (In:W = 5:1)", "defect": "one H in an oxygen vacancy", "series": "Single H atoms in oxygen vacancies in amorphous In–W oxide (In:W = 5:1), from site to site", "method": "Plane-wave PAW DFT in our DFT code, at the one k-point (¼, ¼, ¼) and at the film's own fixed lattice. r²SCAN found the structures, with the middle of a smooth cutoff at 330 eV in the searches and then at 540 eV. HSE06, DD-PBE0 and HISS are single points at those structures, at 510 eV. DD-PBE0 has 1/ε∞ = 0.258 of exact exchange, by the film's calculated ε∞, and HISS is a double range-separated hybrid. An even number of electrons was relaxed without spin, and then tested for a lower magnetic state in r²SCAN, but in the hybrids' single points only at saddles with a narrow gap, and where W has about a fifth or more of r²SCAN's highest filled level. \"HSE06, relaxed\" is no single point, but has each structure converged again in HSE06. At each charge DFT relaxed starting structures about the site, and for a full shell that stayed there a learned potential proposed more. The lowest form at the site was taken, which needn't be the lowest in the cell. Where hops were searched, it then settled, step by step, into any lower minimum that it reaches with its electrons kept, either over less than 0.2 eV or, if that minimum is no hop away, by a way no higher than its lowest hop. Values are for the settled form unless they say otherwise. No search was made for single electrons on one or two W ions, which r²SCAN may not hold. Only forms with the H on metal were searched, and a hydroxyl beside trapped electrons may lie lower, as one did by 1.1 eV in r²SCAN in a cell of amorphous SnO₂. Further electrons count as the defect's if a metal within 4.2 Å of the H has a good share of them, so their trap may be a new bond beside it. Some starts at −1 moved metals, an O or the H by 1 to 3 Å to make room for one, and how fast such a form arises is unknown. The learned potential followed up only the first round of those starts, and only where that gave a new or lower form. A formation energy has the Fermi level at the conduction edge, counts O from ½O₂ and H from ½H₂ at rest, and has Kumagai and Oba's correction for a charge's images. A level (q/q′) is the Fermi level at which those charges tie. Levels are counted from the same method's conduction edge in the perfect cell, with its atoms at rest, so a negative one is in the gap and a positive one in the band. That edge is at Γ, from a 2×2×2 mesh. Electrons that spread over more than a quarter of the atoms are the band's, and give no value. Atoms' shares and charges, lengths and harmonic wavenumbers are r²SCAN's. A free energy adds the ideal gas and three modes for each atom that comes or goes, and no other change in the film's vibrations or edges. To see whether the glass itself had relaxed, each full shell's form was undone, with any missing O put back in the best of up to 25 holes. A form one hop away wasn't, and may include such a gain. It's the end of one of the lowest few hops, and others may end lower. A metal counts as bonded to O and to H within 2.65 and 2.45 Å for In and 2.55 and 2.25 Å for W. A bond to O is broken or made if it passes that by 0.15 Å on both sides. Coordinates are in Å from the O, the vacant site, the H or the middle of two H.", "film's_making": "The film is modelled by 6 cubic and periodic cells of 165 atoms, with no surface and no hydrogen of their own. They're fully oxidised (In at +3, W at +6), so no cation dopes them, and they have no carriers. A learned potential cooled each from a melt, at 30 K/ps from 1,900 to 700 K, at no pressure. Its cations began mixed at random, and cells so small can't show whether they would separate. r²SCAN relaxed the cells to zero pressure, though a cube keeps a shear stress, mostly of 1 to 2 GPa, and aged them: it put a vacancy (neutral, and +2) or a proton at each O, or a hydride beside each metal atom, relaxed, undid that and relaxed again, and kept forms that were over 0.04 eV lower with no O–O or metal–metal bond. A wider search can still find lower ones. A sputtered or ALD film isn't made so, and its structure may differ.", "known_errors": "A random sample of defects was repeated, across some tens of amorphous oxides of In or Sn with various other cations. At the same structures, 34 r²SCAN levels differed in VASP by 0.03 eV, and 70 formation energies by 0.05 (root mean squares; 2 and 4% of the gap). From each method's conduction edge, 136 levels lay on average 0.53 eV higher in r²SCAN than in the RPA with G₀W₀'s edge, and 0.38 higher in HSE06 (20 and 14% of G₀W₀'s gap). DD-PBE0's and HISS's differed from the RPA's by 2 and 4% of it (root mean squares), though their gaps are 19 and 23% wider. None of those was a one-electron level, or that of a hydroxyl's own search. The following tests are of the same methods in amorphous In–Ga–Zn oxides, and not in this film. At 34 sites r²SCAN's search was repeated with twice the effort and another seed. Of their 60 forms, 49 kept their energy within 0.05 eV. Seven came out lower, by up to 0.4 eV (about 30% of r²SCAN's gap), and four higher, by up to 0.75. Forms in five compositions were relaxed again in cells eight times as large, in r²SCAN at the lower cutoff and with no new search. Some bare vacancies then gave their electrons to the band, and fell by 0.4 to 1.5 eV (30% of r²SCAN's gap or more), so the small cell can hold forms that a film wouldn't. They were all three neutral ones whose filled level lay within 0.3 eV of the conduction edge, three of 13 from there to 0.7, and seven of nine at +1 within 0.6, but none of 13 deeper forms. With electrons kept at the defect, 39 levels moved by 0.05 eV (root mean square; 4% of that gap), and 81 formation energies by 0.06, but 20 others, in which more than five atoms move over 0.5 Å, by 0.18 (15%). Those tests were made before starts that rearrange the film were added at −1. With about twice the starts, that form's energy then stayed within 0.05 eV at 11 of 16 sites, fell at two, by up to 0.7 eV (about half of r²SCAN's gap), and rose at three, by up to 0.5. In cells eight times as large, 20 forms with two electrons trapped beside one H were relaxed again too. Five of the nine whose filled level lay over r²SCAN's conduction edge or within 0.3 eV of it gave them to the band, but none of 11 deeper ones. With their electrons kept, their levels moved by 0.05 eV (root mean square; 3% of r²SCAN's gap).", "lab_check": "Nothing that this method gives for defects in this film has been checked against measurements. Against six measured amorphous oxides with Sn or Mg, HSE06's gaps were on average 31% too narrow, and HISS's and DD-PBE0's 12 and 15% off (root mean squares). What follows is of the same method in oxides of In, Ga and Zn alone. We found no measured thermodynamic level or formation energy of this defect in an amorphous film, so those and their trends with composition are unchecked. In crystalline ZnO, r²SCAN makes H on an O site a shallow donor, as is observed. Five of hydrogen's harmonic wavenumbers in crystalline ZnO and In₂O₃ were 5.3% from measured ones in r²SCAN (root mean square, with the stretches' anharmonicity taken out), which just misses our bar of 5%. This defect's two were 8% low and 5% high. HSE06's gap of amorphous InGaZnO₄ is 21% under measured ones, and DD-PBE0's and HISS's are 8 to 9% over.", "cell": {"atoms": "In50 W10 O105", "side_Å": 13.17, "film's_density_g/cm³": 6.73}, "site": "cell 5, site 77 (InW2), an O that was chosen at random, apart from its cell's others", "that_O_in_the_perfect_film": {"its_metals_(and_how_many_O_each_has)": "W at 1.79 Å (4 O), W at 2.07 Å (6 O), In at 2.56 Å (7 O)", "Bader_charge_e": -1.15, "electron's_potential_energy_over_the_mean_at_O_eV": -1.31, "atoms_within_3.5_Å_xyz": "O 0.00 0.00 0.00; W 1.33 0.51 1.10; W -0.99 0.60 -1.72; O -2.15 -1.08 -0.71; In -2.22 -0.19 1.26; O -2.14 1.55 -0.19; O 0.24 -0.36 -2.61; O -1.00 1.17 2.18; O 2.71 0.11 0.06; O -0.31 2.21 -1.90; O 1.43 -0.59 2.51; O 1.35 2.26 1.36; O -1.20 -2.06 1.82; In -1.28 -3.02 -0.17; O 0.81 -3.32 -0.37"}, "cell's_gap_eV": {"r²SCAN": 1.72, "HSE06": 2.72, "DD-PBE0": 3.5, "HISS": 3.62, "HSE06, relaxed": 2.77}, "calculated_static_permittivity_in_the_correction": 15.1, "charges": [{"charge": "+1", "starting_structures": "28", "hydrogen_is": "H on metal", "hydrogen": [{"nearest_O_Å": 2.238, "its_metals": "W at 1.84 Å (5 O), W at 1.90 Å (4 O)", "Bader_charge_e": -0.48}], "from_the_chosen_site_Å": 0.3, "film's_change": {"furthest_move": "O by 1.20 Å", "move_over_0.5_Å": "11 O, 1 In and 1 W", "bonds_broken": "7 In–O", "bonds_made": "3 In–O and 1 W–O"}, "atoms_within_3.5_Å_xyz": "H 0.00 0.00 0.00; W -0.93 0.62 -1.46; W 1.25 -0.24 1.41; O -0.34 -1.29 1.79; O -2.05 -1.03 -0.43; O 0.27 -0.40 -2.33; O 1.01 1.50 1.60; O 2.45 -0.49 0.14; O -2.02 1.56 0.14; O -0.21 2.20 -1.60; In -2.26 -0.05 1.53; In -1.14 -2.92 -0.10; O 0.88 -3.32 -0.16", "H's_wavenumbers_cm⁻¹": [1906, 973, 712], "formation_energy_eV": {"r²SCAN": 3.75, "HSE06": 3.81, "DD-PBE0": 4.2, "HISS": 4.54, "HSE06, relaxed": 3.78}, "of_which_the_images'_correction_in_r²SCAN_eV": 0.07, "to_add_for_a_free_energy_eV": {"note": "Those two gases can't be in equilibrium together. In H₂, water sets a far lower potential for O, which wasn't calculated."}}, {"charge": "0", "starting_structures": "11, of which 9 gave electrons to the conduction band", "hydrogen_is": "H on metal", "hydrogen": [{"nearest_O_Å": 2.305, "its_metals": "W at 1.92 Å (5 O), W at 1.95 Å (4 O)", "Bader_charge_e": -0.47}], "trapped_electrons": {"of_the_highest_filled_level": "In with 3 O has 37% (and gains 0.55 e), W with 4 O has 5% (and gains 0.15 e)", "closest_of_those_metals": "In–W at 3.26 Å, against 3.75 in the perfect film"}, "from_the_chosen_site_Å": 0.17, "film's_change": {"furthest_move": "In by 2.03 Å", "move_over_0.5_Å": "2 In and 3 O", "bonds_broken": "6 In–O", "bonds_made": "3 In–O"}, "trapped_electrons'_Kohn–Sham_level_eV": {"r²SCAN": -0.83, "HSE06": -1.34, "DD-PBE0": -2.08, "HISS": -1.91, "HSE06, relaxed": -1.34}, "formation_energy_eV": {"r²SCAN": 5.84, "HSE06": 5.77, "DD-PBE0": 5.8, "HISS": 6.24, "HSE06, relaxed": 5.75}}, {"charge": "−1", "starting_structures": "93, of which 38 gave electrons to the conduction band, 7 went to another place or bonding, 2 trapped their charge elsewhere in the film and 13 were passed over, as undoing such a form left the glass itself lower", "hydrogen_is": "H on metal", "hydrogen": [{"nearest_O_Å": 2.281, "its_metals": "W at 1.73 Å (4 O), W at 2.15 Å (5 O)", "Bader_charge_e": -0.41}], "trapped_electrons": {"of_the_highest_filled_level": "In with 3 O has 34% (and gains 0.90 e), In with 5 O has 8% (and gains 0.24 e)", "closest_of_those_metals": "In–In at 3.10 Å, against 3.73 in the perfect film"}, "from_the_chosen_site_Å": 0.19, "film's_change": {"furthest_move": "O by 1.47 Å", "move_over_0.5_Å": "6 O and 2 In", "bonds_broken": "7 In–O", "bonds_made": "3 In–O"}, "atoms_within_3.5_Å_xyz": "H 0.00 0.00 0.00; W 1.08 0.41 1.29; W -1.12 0.71 -1.69; O 2.28 0.07 -0.01; O -0.75 0.61 2.09; O -2.07 -0.83 -0.82; O 0.19 -0.18 -2.52; In -2.34 -0.42 1.23; O -2.24 1.52 0.00; O -0.36 2.33 -1.49; O 1.32 2.14 1.55; O 1.48 -0.85 2.52; O -1.36 -2.32 1.78", "H's_wavenumbers_cm⁻¹": [1935, 993, 726], "trapped_electrons'_Kohn–Sham_level_eV": {"r²SCAN": -0.8, "HSE06": -1.32, "DD-PBE0": -2.05, "HISS": -1.77, "HSE06, relaxed": -1.28}, "formation_energy_eV": {"r²SCAN": 4.67, "HSE06": 4.3, "DD-PBE0": 3.97, "HISS": 4.4, "HSE06, relaxed": 4.27}, "of_which_the_images'_correction_in_r²SCAN_eV": 0.06, "to_add_for_a_free_energy_eV": {"note": "Those two gases can't be in equilibrium together. In H₂, water sets a far lower potential for O, which wasn't calculated."}}], "level_(+1/−1)_from_the_conduction_edge_eV": {"r²SCAN": 0.46, "HSE06": 0.24, "DD-PBE0": -0.11, "HISS": -0.07, "HSE06, relaxed": 0.24}, "stable_charge_at_the_conduction_edge,_before_any_hop": {"r²SCAN": "+1", "HSE06": "+1", "DD-PBE0": "−1", "HISS": "−1", "HSE06, relaxed": "+1"}, "those_methods_agree_on_it": false, "notes": ["At charge −1, a start whose charge was trapped further off, and so doesn't count as this defect's, lay 0.7 eV lower in the search.", "At charge −1, a start in which the vacancy or its H went to another place or bonding lay 0.3 eV lower in the search."], "note_on_the_runs": "A run of rough relaxations has up to four, with the time of all and the steps of the longest.", "run_times": ["rough r²SCAN relaxations of a search, in our DFT code, 79 runs (165 atoms): 111 to 3,611 s each on 4 vCPUs (AMD EPYC, AMD EPYC 9755, Intel Xeon).", "relaxations with a learned potential, and not DFT, 2 runs (165 atoms): 6 to 7 s each on one shared H100.", "r²SCAN relaxation and single point, in our DFT code, 6 runs (165 atoms): 231 to 959 s each on 8 vCPUs (AMD EPYC, AMD EPYC 9755).", "single points in HSE06, DD-PBE0, HISS, with the search for lower states, in our DFT code, 6 runs (165 atoms): 43 to 111 s each on one H100.", "HSE06 relaxation and single point, in our DFT code, 6 runs (165 atoms): 28 to 59 s each on one H100.", "r²SCAN force constants by finite differences, in our DFT code, 3 runs (165 atoms): 235 to 309 s each on 8 vCPUs (AMD EPYC, AMD EPYC 9755).", "the molecule O₂ in each method, in our DFT code (2 atoms): 322 s on 8 vCPUs (Intel Xeon).", "the molecule H₂ in each method, in our DFT code (2 atoms): 44 s on one H200.", "single points in r²SCAN, HSE06, DD-PBE0, HISS, with the search for lower states, in our DFT code (165 atoms): 135 s on one H100.", "single points in HSE06, with the search for lower states, in our DFT code (165 atoms): 40 s on one H100."]}